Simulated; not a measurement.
{"formula": "BaGaSb", "space_group": "P3m1", "property": "Mössbauer parameters", "of": {"nucleus": "121Sb"}, "method": {"name": "r²SCAN+rVV10", "program": "dft", "known_error": "In our tests its isomer shifts missed 16 measured ones by 0.5 mm/s on average, and its quadrupole couplings missed 83 measured ones of various elements, three of them Sb's, by 10% in the median."}, "notes": ["The parameters are for atoms at rest. Velocities are for the γ ray of 37.13 keV. The coupling is eQVzz, for the ground level's tabulated quadrupole moment Q of −543 mb (Stone, IAEA, INDC(NDS)-0833, 2021).", "The isomer shift is against InSb, from the density at the nucleus by a straight line that is fitted to the measured shifts of 16 sites. In our tests that line put InSb itself at +0.47 mm/s, and not at zero. How well it ranks similar crystals hasn't been tested.", "Spin–orbit coupling is left out, which can move the gradients at and beside Sb. In our tests it moved some heavy elements' by next to nothing, and Bi's in Bi₂Se₃ by over half."], "caution": "The crystal's structure or ground state is in some doubt; see the notes after the results.", "structure": {"cell": {"a": 4.557, "c": 5.302}, "sites": [["Ba", "1a", 0, 0, 0], ["Ga", "1b", "1/3", "2/3", 0.3628], ["Sb", "1c", "2/3", "1/3", 0.5585]], "relaxed_in": "r²SCAN+rVV10", "starting_structure": "a calculated one from the Alexandria database"}, "values": {"sites": {"Sb": {"isomer_shift_mm_per_s": 0.41, "quadrupole_coupling_mm_per_s": 4.86, "Vzz_1e21_V_per_m2": -11.1, "asymmetry": 0, "Vzz_axis": "along c"}}}, "ground_state": {"method": "r²SCAN+rVV10", "program": "dft", "energy_above_hull_meV_per_atom": 60, "magnetic_order": "none"}, "notes_on_the_results": {"notes": ["By Löwdin's projections, Sb's valence shell holds 1.47 s and 3.51 p electrons, of which the p orbital along the axis of Vzz holds 1.26 electrons, and the two across it 1.12 each on average. These counts move charge from anions to cations, so they compare only between sites with like neighbours, and to about 0.03 electron. In our tests an imbalance of under 0.2 electron followed the gradient poorly. In a few test crystals an s electron was worth about −19 mm/s of shift, and a p electron +1.", "The remaining notes are on the crystal's structure and ground state.", "In r²SCAN+rVV10, a gap as narrow as this crystal's is often half the real one, or less."]}, "run_times": {"this_property": ["r²SCAN+rVV10 single point with electric field gradients (3 atoms, 448 k-points): 8 s on 4 vCPUs (AMD EPYC).", "r²SCAN+rVV10 single point (3 atoms, 448 k-points): 9 s on 4 vCPUs (AMD EPYC).", "Together these used 68 vCPU-seconds."]}}